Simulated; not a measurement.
{"formula": "Ba2MgS3", "space_group": "Pnma", "property": "orbital make-up of the electronic states", "method": {"name": "r²SCAN+rVV10, with Löwdin's projections of the states", "program": "our DFT code", "known_error": "In our tests on 61 crystals, our DFT code and VASP agreed within 0.05 eV on a centre and 1 point on a share nine times in ten, but another choice of orbitals often changes a share by 10 to 60% of itself, and typically moves a centre by 0.1 eV, or by 0.3 for an early metal's d and 0.7 for a metal's p."}, "notes": ["Our DFT code projects the states on free atoms' orbitals, made orthogonal by Löwdin's method, and our own script averages over energy, so counts and shares are approximate.", "A shell's centre is the mean energy of the middle 80% of its filled states, over all its element's atoms, and its marks are the means around their 10% and 90% points. Its count includes its share of the bonds, so a formally empty shell has one too.", "Energies are from the valence-band top, and states are counted down to −17 eV. A shell may have gaps between its marks, so its centre is a mean and needn't be a level. Weight in a distant band can pull a mark far out, and the centre too.", "The shares of the highest filled and the lowest empty state are means over any states that are degenerate with them. Those within 0.3 eV can differ, since a flatter band nearby can outweigh that state.", "The rest of the states lies in shells that aren't named, such as most elements' outer s, or in no orbital, as between the atoms. Most metals' empty p shells aren't projected on, so their neighbours' counts and shares take in part of that weight.", "The empty d shell of Ba is projected on for the shares, and not for the counts.", "The d shell of Ba is wide enough to take in part of the neighbours' states, so its weight in the filled states can be too high.", "These states are calculated without spin–orbit coupling, which would split Ba 5p.", "The remaining notes are on the crystal's structure and ground state.", "The gap in r²SCAN+rVV10 is typically 20 to 30% too narrow, by our tests."], "caution": "The crystal's structure or ground state is in some doubt; see the notes after the results.", "structure": {"cell": {"a": 12.123, "b": 4.272, "c": 12.76}, "sites": [["Ba", "4c", 0.0104, 0.25, 0.1707], ["Ba", "4c", 0.1695, 0.25, 0.5146], ["Mg", "4c", 0.2532, 0.25, 0.7972], ["S", "4c", 0.1353, 0.25, 0.9476], ["S", "4c", 0.2771, 0.25, 0.2026], ["S", "4c", 0.4429, 0.25, 0.8576]], "relaxed_in": "r²SCAN+rVV10", "starting_structure": "a guess, made by putting other elements into another crystal's structure, and relaxing or resizing it with learned potentials"}, "values": {"filled_shells": {"Ba 5p": {"electrons_per_atom": 6.0, "centre_eV": -11.7, "lower_mark_eV": -12.4, "upper_mark_eV": -10.5}, "S 3p": {"electrons_per_atom": 5.5, "centre_eV": -1.17, "lower_mark_eV": -2.5, "upper_mark_eV": -0.3}}, "shares_within_0.3_eV_of_the_valence_band_top_percent": {"S 3p": 92, "Ba 5d": 5, "the rest": 3}, "shares_within_0.3_eV_of_the_conduction_band_bottom_percent": {"Ba 5d": 84, "S 3p": 4, "the rest": 12}, "shares_of_the_highest_filled_state_percent": {"S 3p": 94, "Ba 5d": 2, "the rest": 3}, "shares_of_the_lowest_empty_state_percent": {"Ba 5d": 87, "S 3p": 2, "the rest": 10}}, "ground_state": {"method": "r²SCAN+rVV10", "program": "our DFT code", "energy_above_hull_meV_per_atom": 13, "magnetic_order": "none"}, "notes_on_the_results": {"notes": ["The highest energy at which Ba 5p holds most of the states is −11.24 eV, with no empty range between that and the next filled states.", "The remaining notes are on the crystal's structure and ground state.", "Another structure of this formula, one from OQMD in space group Pnma too but with its atoms arranged differently, lies 13 meV per atom below the crystal."]}, "run_times": {"this_property": ["Our DFT code, r²SCAN+rVV10 single point with density of states, 2 runs (24 atoms, 54 k-points, 325-point k-mesh for the density of states): 57 s each on 16 vCPUs (AMD EPYC).", "Of these, the runs added for the analysis of the shells (methods run: r²SCAN+rVV10) used 15 vCPU-minutes.", "Of these, the runs added for the analysis of the band edges (methods run: r²SCAN+rVV10) used 15 vCPU-minutes.", "A calculation may also rest on runs that weren't added for it."]}}